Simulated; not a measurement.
{"formula": "Np2O5", "space_group": "C2/c", "property": "a calculation that gave no result", "of": {"calculation": "the dielectric response"}, "method": {"name": "the dielectric response, for the crystal as relaxed in r²SCAN", "program": "dft"}, "notes": ["Perturbation theory here doesn't take r²SCAN with spin. So this calculation moves atoms for the vibrations and the Born charges, and takes the electronic permittivity from HSE06, or failing that from PBEsol. It also repeats the whole in PBEsol, for comparison.", "The remaining notes are on the crystal's structure and ground state.", "A measured crystal that otherwise matches it is reported with a distortion to a lower symmetry, which the calculated one lacks.", "A partly filled 5f shell has several states in r²SCAN, and a calculation can end in one that is up to 0.1 eV per atom above the lowest, with another gap and another ranking of the magnetic orders.", "The ground state's moments on neptunium are the spins alone, without the orbital moments that spin–orbit coupling brings. The real moments on neptunium, and their order, may be quite different, or they may vanish.", "r²SCAN puts the filled 5f levels of neptunium too high and the empty ones too low, so the real gap may be much wider than r²SCAN's, as it was by 1.5 to 2 eV in our tests of three dioxides.", "With spin–orbit coupling a gap in r²SCAN is usually too narrow, so it needn't be nearer the real one than the gap without.", "r²SCAN can choose the wrong magnetic order, or give one to a crystal that really has none."], "caution": "The crystal's structure or ground state is in some doubt; see the notes after the results.", "structure": {"cell": {"a": 9.348, "b": 6.625, "c": 8.14, "beta": 116.15}, "sites": [["Np", "4a", 0, 0, 0], ["Np", "4e", 0, 0.459, 0.25], ["O", "4e", 0, 0.1007, 0.25], ["O", "8f", 0.0101, 0.294, 0.9669], ["O", "8f", 0.2226, 0.4639, 0.3558]], "relaxed_in": "r²SCAN", "starting_structure": "a measured one from the Crystallography Open Database"}, "ground_state": {"method": "r²SCAN", "program": "dft", "energy_above_hull_meV_per_atom": 0, "magnetic_order": "antiferromagnetic"}, "notes_on_the_results": {"notes": ["The electrons, or their response, did not reach self-consistency.", "The remaining notes are on the crystal's structure and ground state.", "The crystal's relaxation began in space group P2/c with 28 atoms in the primitive cell, and ended within 0.03 Å of the higher symmetry of space group C2/c.", "The ground state's band edges weren't searched for again with spin–orbit coupling, so its gap with that may be too wide."]}, "run_times": {"this_calculation": ["r²SCAN finite-difference Γ-point phonons with their ground state, with its SCF unconverged, 2 runs (56 atoms, 24 k-points, spin-polarised): 16 to 30 min each on 16 vCPUs (Intel Xeon)."]}}